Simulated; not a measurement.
{"formula": "NaGaSbH", "space_group": "P3m1", "property": "refractive index and optical absorption", "method": {"name": "r²SCAN by independent particles, moved to HSE06's gap, without excitons, local fields, phonons or spin–orbit coupling", "program": "dft", "known_error": "In our tests on 54 crystals with direct gaps over 1.2 eV, it missed the refractive index measured below the gap by 3% on average, while Abbe numbers were about a quarter too high, and absorption near the edge was often only half the measured."}, "notes": ["If p, d or f levels of Sb form a band edge, spin–orbit coupling mixes them, which can shrink the spread between polarisations.", "The onsets share the error of HSE06's gap. In our tests on 150 semiconductors to which it gave 1 to 4 eV, HSE06 missed the measured gap by 0.3 eV on average, and was up to about 1 eV too narrow in ionic ones.", "The remaining notes are on the crystal's structure and ground state.", "The gap in r²SCAN is typically 20 to 30% too narrow, by our tests.", "With spin–orbit coupling a gap in r²SCAN is usually too narrow, so it needn't be nearer the real one than the gap without."], "caution": "Some of these results are doubtful; see the notes after them.", "structure": {"cell": {"a": 4.246, "c": 5.525}, "sites": [["Na", "1a", 0, 0, 0], ["Ga", "1b", "1/3", "2/3", 0.4029], ["Sb", "1c", "2/3", "1/3", 0.5816], ["H", "1b", "1/3", "2/3", 0.1083]], "relaxed_in": "r²SCAN", "starting_structure": "a calculated one, made by putting other elements into a structure from the Materials Project or the Crystallography Open Database and relaxing it with the learned potential PET-OMat"}, "values": {"refractive_index_at_long_wavelengths": 2.9, "electronic_permittivity": 8.49, "refractive_index_at_589_nm": 3.47, "refractive_index_at_589_nm_by_polarisation": {"across c": 3.86, "along c": 2.69}, "birefringence_at_long_wavelengths": 0.664, "birefringence_at_589_nm": 1.171, "abbe_number": null, "onset_of_direct_absorption_at_1_per_μm_eV": 1.83, "onset_above_band_gap_eV": 0.39, "onset_of_direct_absorption_at_10_per_μm_eV": 2.62, "direct_absorption_at_589_nm_per_μm": 3.8, "efficiency_of_an_ideal_solar_cell_0.5_μm_thick_by_direct_absorption_percent": 19.2}, "ground_state": {"method": "r²SCAN", "program": "dft", "energy_above_hull_meV_per_atom": 15, "magnetic_order": "none"}, "notes_on_the_results": {"notes": ["Every transition is moved up by 0.30 eV, which makes the least direct gap 1.79 eV, as in HSE06. The band gap in HSE06 is 1.43 eV, and without phonons nothing is absorbed between the two.", "The transition across r²SCAN's least direct gap, at A, is allowed: its Kane energy 2|p|²/m is 14.56 eV, as a mean over polarisations (22 across c and 0.00 along c). That is summed over the 2 transitions within about 0.03 eV of the lowest.", "Some polarisation reaches 1 per μm at 1.81 eV, and at 2.67 eV all of them do, a spread of 0.86 eV. By axis, it is first reached at 1.81 eV across c and 2.67 eV along c.", "Up to 9 eV, the mean ε₂, smoothed by 0.1 eV, has a peak of 19 at 3.6 eV.", "Light of 589 nm lies above the direct gap, so the index there is the real part of a complex one, which we haven't tested and which can change fast with the wavelength. The mean index rises by 0.2287 from 656 to 486 nm, for an Abbe number of 10.8, which doesn't count, since the crystal absorbs at or near those wavelengths.", "The mean indices, the absorption, its onsets and the efficiency are from n and k averaged over the three principal polarisations, whose permittivities are the eigenvalues of the complex tensor. The electronic permittivity is the mean of those eigenvalues in the static limit, and so needn't be the mean index squared. At 589 nm the three polarisations have indices of 2.69, 3.86 and 3.86, and coefficients 4πk/λ of 0.03, 5.6 and 5.6 per μm. Where the polarisations differ much, a real film or powder can be far from their mean, depending on its grains' size and orientation.", "Sunlight (AM1.5G) offers 31.5 mA/cm² above the band gap of 1.43 eV, of which a film 500 nm thick on a mirror, with no reflection at its front, absorbs 18.6 by direct transitions. With only the radiative loss of a perfect absorber with that gap, a film's efficiency would be 19.2%. With so indirect a gap a real film also absorbs with a phonon's help, as silicon does, and could be far more efficient.", "Spin–orbit coupling, which is left out, narrows the least direct gap by 0.22 eV, and may move the onsets by as much. The absorption at 589 nm could then be much stronger.", "The remaining notes are on the crystal's structure and ground state.", "The crystal lies 15 meV per atom above another structure of this formula, one from Alexandria in space group R-3m."]}, "run_times": {"this_property": ["HSE06 single point with band energies (4 atoms, 240 k-points, bands at 2 k-points): 11 s on 16 vCPUs (AMD EPYC 9R45).", "r²SCAN single point with independent-particle optics (4 atoms, 240 k-points, 37 bands, k·p interpolation between the k-points): 32 s on 4 vCPUs (Intel Xeon).", "r²SCAN single point with independent-particle optics (4 atoms, 240 k-points, 1 k-point for the optics, 7 empty bands): 8 s on 4 vCPUs (Intel Xeon).", "Together these used 5.6 vCPU-minutes."]}}